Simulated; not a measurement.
{"material": "amorphous Si₇₆Al₂₄ oxynitride with 16% N", "nominal_atomic_percent": {"Al": 8.76, "N": 10.16, "O": 53.35, "Si": 27.73}, "how_its_cells_were_made": "The learned potential PET-MAD-S 1.6 cooled 6 melts of about 100 atoms (starting temperature 4100 to 4400 K) at 89 to 97 K/ps, with its pressure corrected to DFT's, to 45% of their starting temperature, and then to 300 K in a few ps. VASP, in r²SCAN+rVV10 without spin, then relaxed each glass's atoms and volume at 0 K. Springs kept the hot anions from pairing. So fast a quench leaves more disorder than a real glass has, and the composition may really crystallise or unmix.", "cell": "Number 1 of 6. One cell's values scatter about the glass's.", "atoms_in_the_cell": {"Al": 8, "N": 10, "O": 53, "Si": 28}, "structure": {"method": "A learned potential's quench, last relaxed in r²SCAN+rVV10 by our DFT code.", "cubic_cell_side_angstrom": 10.912, "positions_angstrom": {"Al": [[5.63, 9.79, 0.91], [0.34, 10.67, 3.11], [10.73, 1.68, 9.04], [8.74, 9.68, 4.89], [0.97, 8.64, 9.3], [7.83, 1.61, 8.56], [4.95, 1.4, 9.96], [10.4, 10.18, 7.63]], "N": [[8.03, 2.37, 6.9], [9.2, 8.96, 6.61], [6.21, 9.48, 7.28], [1.04, 0.55, 7.65], [1.34, 9.12, 2.52], [10.81, 0.84, 1.69], [7.8, 9.21, 9.18], [7.72, 7.03, 7.18], [9.7, 9.26, 3.32], [6.24, 0.8, 5.47]], "O": [[2.54, 5.03, 2.86], [8.09, 2.67, 4.34], [4.34, 5.47, 4.74], [2.4, 5.14, 0.23], [7.07, 9.45, 1.8], [8.92, 0.43, 5.25], [1.48, 3.06, 1.31], [3.67, 0.88, 8.96], [8.14, 7.14, 2.48], [4.08, 9.71, 1.95], [9.37, 0.65, 8.41], [10.65, 6.63, 6.85], [10.25, 4.1, 5.86], [6.3, 5.24, 8.81], [0.88, 8.8, 7.5], [6.4, 4.81, 6.17], [8.6, 4.84, 7.7], [0.72, 8.08, 4.94], [0.99, 7.13, 10.06], [6.41, 4.67, 0.38], [6.4, 3.66, 2.74], [3.24, 0.95, 6.01], [10.68, 6.67, 2.9], [0.9, 0.3, 4.72], [1.55, 4.7, 7.66], [3.34, 7.52, 3.31], [4.04, 4.72, 7.14], [10.38, 9.54, 9.41], [10.55, 3.07, 7.95], [2.51, 0.74, 1.36], [1.32, 1.3, 10.08], [4.21, 1.2, 3.38], [8.63, 0.16, 0.09], [4.98, 5.83, 2.22], [1.43, 2.64, 5.92], [3.04, 7.66, 0.7], [10.08, 2.28, 10.57], [2.42, 6.84, 6.62], [8.9, 4.65, 2.88], [5.32, 9.44, 10.16], [5.04, 3.08, 9.77], [2.2, 9.77, 9.65], [8.97, 6.55, 4.85], [5.11, 0.69, 0.8], [7.62, 2.98, 9.6], [4.7, 2.85, 5.27], [4.12, 3.52, 1.43], [3.25, 6.37, 9.08], [6.38, 0.66, 9.1], [8.39, 2.25, 1.75], [7.1, 9.15, 4.8], [9.26, 8.64, 0.64], [4.52, 10.13, 4.97]], "Si": [[9.2, 7.14, 6.33], [9.16, 6.17, 3.28], [7.71, 8.66, 7.54], [9.42, 1.41, 0.84], [2.2, 0.3, 8.98], [3.8, 5.97, 3.33], [3.95, 0.52, 1.99], [9.17, 3.55, 6.99], [7.12, 5.47, 7.46], [1.0, 7.58, 6.43], [0.66, 3.72, 6.77], [5.49, 4.4, 1.66], [9.0, 9.63, 10.31], [4.87, 4.34, 5.78], [1.19, 1.55, 0.86], [6.37, 3.97, 9.83], [4.57, 1.11, 5.04], [2.44, 6.6, 10.5], [1.65, 1.02, 6.0], [7.76, 1.55, 5.46], [0.23, 8.16, 3.38], [2.87, 5.66, 7.66], [6.24, 9.92, 8.94], [8.47, 8.68, 2.07], [7.97, 3.31, 2.9], [2.62, 4.17, 1.48], [2.86, 8.49, 2.11], [5.97, 10.0, 5.6]]}}, "density": {"method": "The volume that VASP's r²SCAN+rVV10 gave after the learned potential's quench.", "known_error": "It was 4% from the measured density (root mean square) in 45 oxide glasses and dense films.", "g_per_cm3": 2.54}, "thermal_conductivity": {"method": "Calculated by the harmonic theory of Allen and Feldman, in r²SCAN+rVV10 without spin, by our plane-wave PAW DFT code. That relaxed the cell's atoms again at its volume, to 0.003 eV/Å, and found its force constants by perturbation theory, at 500 eV and Γ. They were interpolated to 4×4×4 wavevectors, with the long-ranged forces of the Born charges. A mode's diffusivity sums its couplings to the others by the heat flux, and we gave that sum's delta function a Gaussian's standard deviation of 1.6 meV, which is four spacings of the lower half of the modes. The modes have Bose–Einstein statistics, and the structure is frozen at every temperature. Anharmonicity, the long free paths of sound waves, any electrons' heat and a film's interfaces are left out.", "known_error": "It usually reads low, and it failed its check on films. For about 55 bulk oxide glasses at room temperature, it gave a median 0.8 of the measured value, and 0.65 to 1.1 for eight in ten. About a quarter of those were measured as diffusivities, which we multiplied by our own heat capacities. For 19 oxide and nitride films the median was 0.8 too, but that range was 0.5 to 1.6, and it predicted the changes between one laboratory's films no better than assuming none. In–Zn and In–Ga–Zn oxides read 0.45 to 0.75, and no oxide of Hf or Zr could be checked. Other temperatures are nearly unchecked, and the cold values can be much lower still, as Si₃N₄'s was at 100 K.", "at_300_k_w_per_m_k": 1.0, "along_x_y_and_z_at_300_k_w_per_m_k": [0.928, 0.989, 1.1], "by_temperature_w_per_m_k": {"100 K": 0.454, "150 K": 0.662, "200 K": 0.812, "250 K": 0.921, "300 K": 1.0, "400 K": 1.12, "500 K": 1.19, "600 K": 1.23}}, "dielectric_response": {"method": "Perturbation theory in r²SCAN+rVV10 by our DFT code, on a shifted 2×2×2 mesh, with the ions' part from the harmonic modes at Γ. One soft mode can dominate that part in a cell.", "known_error": "These weren't themselves checked against measurements. In 356 oxide cells both constants were a median 2% above those of a method in VASP, whose static constant erred by about 25% against measured oxides. That one was 1.6 to 1.8 times too high for five of nine films with much La or Zr, and only 0.4 to 0.6 of the four highest measured constants, those of Nb₂O₅, SrTa₂O₆, LaLuO₃ and a bismuth borate.", "electronic_dielectric_constant": 2.53, "static_dielectric_constant": 5.22, "mean_born_charges_e": {"Al": 2.64, "N": -2.03, "O": -1.71, "Si": 3.2}}, "run_times": ["r²SCAN+rVV10 relaxation, perturbation theory with a field and Allen–Feldman sums in our DFT code (99 atoms): 365 s on 16 vCPUs (AMD EPYC)."]}